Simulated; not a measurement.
{"formula": "Mg2SeS", "space_group": "P3m1", "property": "surface energy and band edges", "of": {"face": "(1 0 -1 0)", "terminations": ["MgSe, with MgS at 1.19 Å beneath it as cut", "MgS, with MgSe at 1.19 Å beneath it as cut"]}, "method": {"name": "r²SCAN on a slab, with HSE06 for the band edges that are marked so", "program": "dft", "known_error": "In our tests on ten faces, ionisation energies were on average 0.4 eV off in HSE06 and 0.8 in r²SCAN, and up to 1.1 and 1.7 too low (MgO), and seven faces' affinities 0.3 and 0.4 eV off on average, and up to 0.9 and 1.2; the surface energy is untested."}, "notes": ["The band edges are the crystal's own, and leave out the face's states in the gap, which either side may hold.", "The cut breaks 3.7 Mg–S (2.48 Å) and 3.7 Mg–Se (2.54 Å) bonds per nm², for the two new faces together.", "The slab's two sides differ, so its energy and stress are their means, and any pair of numbers is in the order of the terminations.", "The slab is bare and stoichiometric. A learned potential (PET-OMat) chose its cut and starting positions, from which r²SCAN relaxed it, with its middle held. A reconstruction may have been missed.", "The remaining notes are on the crystal's structure and ground state.", "The gap in r²SCAN is typically 20 to 30% too narrow, by our tests."], "structure": {"cell": {"a": 4.123, "c": 6.64}, "sites": [["Mg", "1a", 0, 0, 0], ["Mg", "1b", "1/3", "2/3", 0.4769], ["Se", "1a", 0, 0, 0.6111], ["S", "1b", "1/3", "2/3", 0.1073]], "relaxed_in": "r²SCAN", "starting_structure": "a calculated one from the Open Quantum Materials Database", "slab": {"atoms": 24, "thickness_A": 21.4, "surface_cell": {"a": 4.12, "b": 6.64, "gamma": 90.0}}}, "values": {"mean_surface_energy_J_per_m2": 0.55, "ionisation_energy_eV": [6.83, 6.28], "electron_affinity_eV": [3.29, 2.74], "ionisation_energy_hse06_eV": [7.15, 6.61], "electron_affinity_hse06_eV": [3.3, 2.76], "filled_surface_states_above_valence_top_eV": 0.45, "mean_tensile_surface_stress_averaged_over_directions_N_per_m": -0.1, "outer_atoms_move_out_from_slab_middle_A": [{"Mg": -0.58, "Se": 0.27}, {"Mg": -0.4, "S": -0.05}]}, "ground_state": {"method": "r²SCAN", "program": "dft", "energy_above_hull_meV_per_atom": 21, "magnetic_order": "none"}, "run_times": {"this_property": ["The learned potential PET-OMat, first guess at the structure, which DFT may not use (4 atoms): 13 s on 4 vCPUs (AMD EPYC).", "The learned potential PET-OMat, screening and relaxations of candidate slabs, 4 runs (at most 128 atoms): from 37 s (1 face) to 3.4 min (12 faces) on 16 vCPUs (AMD EPYC), summing to 6.2 min.", "r²SCAN relaxation in a fixed cell, 4 runs (cell with vacuum): from 14 s (16 atoms, 12 k-points, 4 steps) to 30 s (40 atoms, 9 k-points, 4 steps) on 16 vCPUs (AMD EPYC), summing to 79 s.", "r²SCAN single point, 14 runs: from 7 s (4 atoms, 144 k-points) to 76 s (4 atoms, 2,058 k-points) on 4 vCPUs (AMD EPYC), summing to 8.2 min.", "r²SCAN single point, 5 runs (cell with vacuum): from 23 s (40 atoms, 12 k-points) to 2.2 min (40 atoms, 56 k-points) on 16 vCPUs (AMD EPYC), summing to 5.8 min.", "r²SCAN single point with band energies, 2 runs (cell with vacuum): 28 s (24 atoms, 20 k-points, bands at 26 k-points) and 50 s (40 atoms, 12 k-points, bands at 20 k-points) on 16 vCPUs (AMD EPYC).", "r²SCAN single point with band energies, 2 runs (4 atoms, bands at 1 k-point): 5 s (75 k-points) and 6 s (100 k-points) on 4 vCPUs (AMD EPYC).", "HSE06 single point with band energies (4 atoms, 75 k-points, bands at 1 k-point): 9 s on 16 vCPUs (AMD EPYC).", "HSE06 single point, 2 runs (cell with vacuum): 17 s (16 atoms, 6 k-points) and 29 s (28 atoms, 4 k-points) on 16 vCPUs (AMD EPYC).", "Together these used 4.7 vCPU-hours.", "These runs were for 5 cuts of its faces together."]}}